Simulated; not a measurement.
{"formula": "LaPrO2Te", "space_group": "I4mm", "property": "relaxed structure and formation energy", "method": {"name": "r²SCAN", "program": "our DFT code", "known_error": "On compounds of trivalent lanthanides with 4f in the core in our tests, it missed measured volumes by 1.5% and five formation enthalpies by 0.1 eV per atom on average. Its competing phases and elements may have used any of our builds. Put on one zero, their energies agreed within 0.13 meV per atom in nine of ten, but about one magnetic run in fifty ended in another state."}, "notes": ["A learned potential took the relaxation's first steps, and DFT finished it. No distortion of lower symmetry was looked for, except any that an order of spins or orbitals brings, so the crystal may be unstable against one.", "The values with spin–orbit coupling rest on a further run, with no atom moved. All the others leave it out.", "The hull is built from a list of measured and predicted phases of these elements, in the same method. Most of those were relaxed by a learned potential and then loosely by DFT, which in a few left the potential's cell as it was.", "Our list of phases has no other structure of this formula, so none was compared.", "Pr is calculated as trivalent, with its 4f electrons held in the core, so their moment and levels are left out. Its PAW file is pslibrary's, regenerated with an added f projector that was set by agreement with VASP.", "Holding 4f in the core leaves false steps in formation energy from one lanthanide to the next. In our tests against measurement, and relative to La₂O₃, the sesquioxides in plain r²SCAN are bound too weakly by 0.4 eV for each Pr, 0.25 for Nd and 0.1 for Sm, and too strongly by up to 0.1 for Tb to Er and 0.2 for Tm. Gd's and Lu's, with 4f in the valence, are 0.15 and 0.2 too weak on that scale. The steps are smaller in alloys. The energy above the hull mostly cancels these steps. A frozen 4f shell overstates the lanthanides' contraction. In our r²SCAN tests against measured cells, insulators' volumes were typically 2% too large with Pr or Nd and 1 to 2% too small with Dy to Tm, against 0.5% too large with Y, La or Lu. Pr's filled 4f level can really lie above the anions' bands, and narrow the gap greatly. Pr₂O₃'s measured optical gap is 3.9 eV (quoted by Boust et al., arXiv:2110.00400), while in our test HSE06 gave 5.3 with Pr's 4f shell frozen.", "The gap in r²SCAN is usually too narrow, unless a real 4f level lies inside it.", "With spin–orbit coupling a gap in r²SCAN is usually too narrow, so it needn't be nearer the real one than the gap without.", "Its values with spin–orbit coupling are our DFT code's without it, plus the changes that VASP finds in r²SCAN, since our DFT code can't add it with our PAW files that hold 4f electrons in the core."], "values": {"formation_energy_eV_per_atom": -3.22, "energy_above_hull_meV_per_atom": 0, "band_gap_eV": 2.25, "gap_is_direct": false, "least_direct_gap_eV": 2.62, "density_g_per_cm3": 6.58, "volume_Å3_per_atom": 22.19, "magnetic_order_without_4f_moments": "none", "formation_energy_with_spin_orbit_eV_per_atom": -3.21, "band_gap_with_spin_orbit_eV": 2.08, "least_direct_gap_with_spin_orbit_eV": 2.36, "dimensions_of_bonding": 3, "is_polar": true, "nearest_neighbours_Å": {"La–O": 2.37, "Pr–O": 2.38, "Pr–Te": 3.55}, "neighbours": {"La": "4 O at 2.37 Å and 4 Te at 3.61 Å [LaO₄Te₄ square antiprism]", "Pr": "4 O at 2.38 Å and 4 Te at 3.55 Å [PrO₄Te₄ square antiprism]", "O": "2 La at 2.37 Å and 2 Pr at 2.38 Å", "Te": "4 Pr at 3.55 Å and 4 La at 3.61 Å"}, "shortest_distances_of_other_pairs_Å": {"La–Pr": 3.76}, "lowest_mixture_of_other_formulas": [{"formula": "La2O2Te", "space_group": "I4/mmm", "share_of_atoms": 0.5, "formation_energy_eV_per_atom": -3.302, "structure_is_from": "the Materials Project"}, {"formula": "Pr2O2Te", "space_group": "I4/mmm", "share_of_atoms": 0.5, "formation_energy_eV_per_atom": -3.136, "structure_is_from": "the Materials Project"}], "energy_above_that_mixture_meV_per_atom": -1}, "structure": {"cell": {"a": 4.114, "c": 13.112}, "sites": [["La", "2a", 0, 0, 0], ["Pr", "2a", 0, 0, 0.3187], ["O", "4b", 0, 0.5, 0.4098], ["Te", "2a", 0, 0, 0.6629]], "relaxed_in": "r²SCAN", "before_relaxation": {"source": "a calculated one from the Alexandria database", "space_group": "I4mm", "cell": {"a": 4.12, "c": 13.145}, "sites": [["La", "2a", 0, 0, 0], ["Pr", "2a", 0, 0, 0.319], ["O", "4b", 0, 0.5, 0.4099], ["Te", "2a", 0, 0, 0.6627]]}}, "notes_on_the_results": {"notes": ["Through its 4 O and 4 Te, La shares faces with 4 La and 1 Pr, edges with 8 Pr, and corners with 4 La and 4 Pr. Through its 4 O and 4 Te, Pr shares faces with 1 La and 4 Pr, edges with 8 La, and corners with 4 La and 4 Pr.", "The formation energy is relative to double hcp La, double hcp Pr, O₂ molecules and trigonal Te.", "No moments survive from a start with parallel spins.", "The band gap is indirect, from a point near k = (0.33, 0, 0) to a point near k = (0.4, 0.4, 1). The least direct gap lies at Γ. Here k is in the reciprocal axes of the conventional cell.", "In VASP's r²SCAN, the gap with spin–orbit coupling is 2.08 eV, against 2.25 eV without it. Its band edges weren't searched for again with spin–orbit coupling, so its gap with that may be too wide."]}, "run_times": {"relaxation_and_ground_state": ["The learned potential PET-OMat, first guess at the structure, which DFT may not use (5 atoms): 8 s on 4 vCPUs (AMD EPYC).", "Our DFT code, r²SCAN single point, 2 runs (5 atoms): 7 s (100 k-points, spin-polarised) and 8 s (400 k-points) on 4 vCPUs (Intel Xeon).", "Our DFT code, r²SCAN relaxation (5 atoms, 100 k-points, 6 steps): 17 s on 4 vCPUs (Intel Xeon).", "Our DFT code, r²SCAN single point with band energies, 2 runs (5 atoms, 100 k-points): 9 s (bands at 23 k-points) and 13 s (bands at 62 k-points) on 4 vCPUs (Intel Xeon)."]}}